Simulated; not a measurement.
{"formula": "ZnCN2", "space_group": "I-42d", "property": "Bader charges", "method": {"name": "r²SCAN, with Bader's analysis of the density", "program": "our DFT code", "known_error": "In our tests on over 100 crystals, our DFT code's and VASP's mean charges of an element differed by 0.01 e in the median, and by about 0.3 e at most, in perchlorates, where our DFT code's match a calculation with all the electrons."}, "notes": ["A Bader charge is not an oxidation state: in a salt it's usually smaller, and in an alloy it also counts how the atoms share the space.", "Our own script averages the atoms' charges, and gives any maximum of the density on a bond between two like atoms of a non-metal or metalloid to those atoms.", "The remaining notes are on the crystal's structure and ground state.", "The gap in r²SCAN is typically 20 to 30% too narrow, by our tests."], "caution": "The crystal's structure or ground state is in some doubt; see the notes after the results.", "values": {"mean_charges_e": {"Zn": 1.28, "C": 1.8, "N": -1.54}, "mean_basin_volumes_Å3": {"Zn": 11.3, "C": 6.9, "N": 17.0}}, "structure": {"cell": {"a": 8.785, "c": 5.412}, "sites": [["Zn", "8d", 0.0464, 0.25, 0.125], ["C", "8d", 0.5686, 0.25, 0.125], ["N", "16e", 0.0724, 0.6913, 0.4201]], "relaxed_in": "r²SCAN", "starting_structure": "a measured one from the Crystallography Open Database"}, "ground_state": {"method": "r²SCAN", "program": "our DFT code", "energy_above_hull_meV_per_atom": 0, "magnetic_order": "none"}, "notes_on_the_results": {"notes": ["The remaining notes are on the crystal's structure and ground state.", "Learned potentials relaxed some other structures of this formula and put them higher, and DFT didn't calculate them, so one may still be lower."]}, "run_times": {"this_property": ["Our DFT code, r²SCAN single point with Bader charges (16 atoms, 180 k-points): 10 s on 4 vCPUs (AMD EPYC)."]}}